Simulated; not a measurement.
{"formula": "Os2MnAl", "space_group": "Fm-3m", "property": "optical response and colour of a metal", "method": {"name": "r²SCAN", "program": "dft", "known_error": "In our tests on 21 metals, its reflectance near 633 nm missed the measured one by 4 percentage points in the median, but by 19 to 28 in copper, TiN and AuAl₂, and in an earlier test by 38 in VN."}, "notes": ["The spectrum is that of independent particles, without local fields or spin–orbit coupling. The free electrons' damping isn't calculated, but taken as 0.1 eV. The transitions between bands are smeared by 0.1 eV, and their lifetimes, which would smooth peaks and dips, are left out.", "A reflectance is a flat surface's at normal incidence, and the colour is that of its mirror reflection in daylight. They and ε are means over polarisations. The film is free-standing and has that mean ε, and the sunlight is AM1.5G. The sphere is far smaller than the wavelength, and a value for a range is a mean over photon energy.", "These are the figures of the magnetic order that is given, and can change much with that order. The plasma energy and colour can be far off if the moments are false. Its magnetic order, with its orbitals, has less symmetry than the structure, and so adds to any difference between polarisations. Domains, or warmth, would average that part out.", "The lowest plasmon is taken as the first energy at which ε₁ rises through zero with an ε₂ under 2, or under 5 if that zero is sharp. The strongest peak of energy loss can lie far higher. Over 8 eV ε₁ often grazes zero, so the plasmon can be many eV wide, and another zero could have counted. Its energy hasn't been tested against measurement.", "The remaining notes are on the crystal's structure and ground state.", "r²SCAN can give a metal moments that are too large, or that the real one lacks, and can choose the wrong order."], "caution": "The crystal's structure or ground state is in some doubt; see the notes after the results.", "structure": {"cell": {"a": 5.964}, "sites": [["Os", "8c", 0.25, 0.25, 0.25], ["Mn", "4a", 0, 0, 0], ["Al", "4b", 0.5, 0.5, 0.5]], "relaxed_in": "r²SCAN", "starting_structure": "a calculated one from the Open Quantum Materials Database"}, "values": {"unscreened_plasma_energy_of_free_electrons_eV": 2.94, "polarisation_of_plasmon_and_onset": "in the direction in which the crystal conducts best", "lowest_plasmon_eV": 21.62, "interband_onset_eV": null, "reflectance_percent": {"450 nm": 57, "550 nm": 58, "633 nm": 56, "650 nm": 56}, "permittivity_at_633_nm": {"ε1": 16, "ε2": 31}, "interband_ε2": {"0.5 eV": 25, "0.75 eV": 25, "1 eV": 29, "1.25 eV": 35, "1.5 eV": 30, "2 eV": 30, "3 eV": 27, "5 eV": 11}, "colour_CIELAB": {"L*": 80, "a*": -1, "b*": 0, "C*": 1}, "sunlight_absorbed_by_an_opaque_piece_percent": 44, "daylight_through_a_10_nm_film_percent": 13, "width_of_hyperbolic_range_eV": null, "absorption_of_a_small_sphere_in_water_um2_per_um3": {"400 to 700 nm": 7.8, "700 to 1350 nm": 2.9}, "mean_interband_ε2_from_800_to_2500_nm": 29}, "ground_state": {"method": "r²SCAN", "program": "dft", "energy_above_hull_meV_per_atom": 0, "magnetic_order": "antiferromagnetic"}, "notes_on_the_results": {"notes": ["The free electrons' plasma energy is 2.94 eV (3.1 at 36° from b, 3.1 at 43° from a and 2.6 at 55° from a). The plasmon is given for light polarised in the direction in which the crystal conducts best. That polarisation's ε₁ first rises through zero at 0.45 eV, but with an ε₂ of 39 that is too damped to count as a plasmon. The lowest zero that is sharp, or has little loss, is the plasmon at 21.62 eV.", "Up to 8 eV, the mean ε₂ of the transitions between bands has local peaks of 35 at 1.2 eV, 33 at 2.2 eV and 6.8 at 7.4 eV. For light polarised in the direction in which the crystal conducts best, the ε₂ of the transitions between bands is already over 1 at 0.3 eV, the lowest energy that is looked at, so no onset is given. A clear window, in which it stays under 1 just above the plasmon, is looked for only where the plasmon lies under 5 eV.", "The absorption of a small sphere of it in water has no strong, clear peak between 0.5 and 5 eV, but rises to 46 μm² per μm³ by 5 eV. The sphere's plasmon needs ε₁ near −3.5 and a small ε₂.", "From 3.14 eV to 3.36 eV, ε₁ is negative for one polarisation and positive for another, and that is the widest of several such stretches. But to count as hyperbolic it has to be larger in size than ε₂ in both, and no such range is 0.05 eV wide. Within that stretch it comes nearest at 3.28 eV, where ε is −2.2 + 24i at 55° from c and 0.39 + 23i at 38° from a.", "The order of its spins splits polarisations that the structure makes alike, so its contrast between polarisations and any hyperbolic range may owe something to that order, and aren't given as values.", "The remaining notes are on the crystal's structure and ground state.", "In its magnetic order, a distortion strains the crystal by up to 0.2%, which is averaged out in the structure that is given."]}, "run_times": {"this_property": ["r²SCAN single point with independent-particle optics (8 atoms, 864 k-points, 115 bands, k·p interpolation between the k-points, spin-polarised): 2.9 min on 4 vCPUs (Intel Xeon)."]}}